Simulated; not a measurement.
{"material": "amorphous Si₂₀In₁₃Te₆₇", "nominal_atomic_percent": {"In": 13.0, "Si": 20.0, "Te": 67.0}, "how_its_cells_were_made": "A learned potential (a NEP) cooled 6 melts of about 100 atoms (starting temperature 1200 K) at 0.7 K/ps, under 0.3 GPa, and another, PET-MAD, annealed them. VASP, in r²SCAN+rVV10 without spin, then relaxed each glass's atoms and volume at 0 K. The melts were cooled under a load, which was chosen to bring six trial glasses near their measured densities. So fast a quench leaves more disorder than a real glass has, and the composition may really crystallise or unmix.", "cell": "Number 3 of 6. One cell's values scatter about the glass's.", "atoms_in_the_cell": {"In": 12, "Si": 20, "Te": 66}, "structure": {"method": "A learned potential's quench, last relaxed in r²SCAN+rVV10 by our DFT code.", "cubic_cell_side_angstrom": 15.267, "positions_angstrom": {"In": [[11.87, 14.61, 9.83], [8.52, 3.58, 0.29], [3.78, 8.88, 0.66], [12.35, 7.24, 14.18], [1.77, 11.84, 13.55], [5.59, 5.54, 1.92], [10.03, 10.02, 11.38], [4.82, 10.25, 6.76], [14.41, 1.18, 5.4], [4.65, 3.19, 4.77], [1.02, 7.57, 13.07], [6.67, 14.89, 10.05]], "Si": [[11.41, 5.95, 6.2], [4.84, 2.96, 8.7], [8.38, 12.24, 1.36], [6.17, 4.78, 9.27], [9.72, 12.62, 7.53], [12.51, 8.06, 3.31], [9.11, 5.04, 8.07], [0.01, 15.0, 11.57], [0.41, 10.36, 1.04], [7.1, 14.35, 14.05], [3.46, 2.1, 1.68], [8.5, 10.99, 14.66], [11.81, 3.62, 0.29], [1.18, 9.16, 6.65], [15.25, 10.61, 3.34], [7.85, 11.68, 4.41], [3.02, 4.69, 11.33], [1.61, 12.94, 5.81], [13.86, 2.48, 10.67], [13.74, 5.82, 5.87]], "Te": [[9.94, 10.11, 7.42], [4.44, 0.68, 3.52], [8.19, 8.46, 15.07], [2.76, 11.53, 0.97], [7.47, 9.23, 10.52], [10.87, 6.76, 8.54], [2.78, 9.59, 12.0], [10.29, 3.68, 6.3], [13.71, 13.07, 11.25], [12.34, 9.09, 1.03], [0.35, 13.07, 3.65], [0.25, 1.07, 9.39], [7.81, 1.83, 2.42], [1.66, 0.15, 6.28], [12.19, 13.39, 7.17], [1.29, 5.54, 9.69], [14.04, 5.01, 10.63], [1.31, 1.04, 0.91], [3.81, 2.33, 10.93], [14.13, 6.12, 3.41], [10.42, 5.24, 1.58], [4.68, 12.89, 10.26], [11.84, 0.11, 5.23], [4.84, 14.57, 15.13], [10.64, 11.63, 13.57], [7.5, 0.92, 12.38], [4.84, 2.11, 14.8], [6.92, 6.02, 7.21], [9.71, 7.41, 12.96], [13.15, 10.13, 4.59], [13.84, 8.32, 12.02], [11.51, 2.06, 9.89], [10.41, 2.4, 13.87], [6.56, 11.96, 13.34], [3.2, 3.83, 7.01], [13.77, 4.85, 14.64], [5.01, 8.75, 13.45], [4.88, 6.32, 10.75], [14.68, 3.68, 6.77], [14.43, 11.59, 14.55], [6.32, 4.99, 14.56], [3.24, 8.22, 7.74], [6.51, 11.28, 8.92], [14.48, 7.69, 7.46], [14.91, 2.38, 2.74], [7.31, 9.53, 5.57], [8.99, 14.56, 0.48], [2.3, 14.33, 12.41], [8.05, 13.68, 5.97], [7.19, 4.18, 3.9], [2.98, 4.44, 2.58], [1.88, 9.19, 4.26], [5.58, 8.2, 2.63], [4.12, 12.7, 5.69], [12.54, 1.55, 1.6], [2.24, 5.07, 13.65], [10.0, 11.45, 3.12], [9.22, 13.41, 9.92], [11.96, 10.44, 9.36], [6.19, 1.11, 7.72], [14.47, 1.69, 12.99], [10.33, 7.49, 4.49], [8.38, 4.03, 10.26], [6.19, 12.29, 2.61], [1.07, 7.9, 0.68], [0.54, 11.46, 7.59]]}}, "density": {"method": "The volume that VASP's r²SCAN+rVV10 gave after the learned potential's quench.", "known_error": "It was about 4% under the measured density in 32 chalcogenide glasses and films.", "g_per_cm3": 4.84}, "thermal_conductivity": {"method": "Calculated by the harmonic theory of Allen and Feldman, in r²SCAN+rVV10 without spin, by our plane-wave PAW DFT code. That relaxed the cell's atoms again at its volume, to 0.003 eV/Å, and found its force constants by perturbation theory, at 300 eV and Γ. They were interpolated to 4×4×4 wavevectors. The long-ranged forces of the Born charges are left out in this cell, where the filled and empty levels at that k-point, which may be a defect's, lie within 0.5 eV, and the levels there are smeared by 0.05 eV. A mode's diffusivity sums its couplings to the others by the heat flux, and we gave that sum's delta function a Gaussian's standard deviation of 0.32 meV, which is four spacings of the lower half of the modes. The modes have Bose–Einstein statistics, and the structure is frozen at every temperature. Anharmonicity, the long free paths of sound waves, any electrons' heat and a film's interfaces are left out.", "known_error": "It usually reads low, and it failed its check on changes. For about 35 chalcogenide glasses and films at room temperature, it gave a median of about 0.75 of the measured value, and 0.6 to 1.15 for eight in ten. Most bulk selenides read about 0.7, as did Ge₂Sb₂Te₅, the best-measured film, while one laboratory's films and two Te-rich glasses mostly read high. It followed the changes among bulk Ge–Ga–Se glasses, but among like tellurides it did worse than assuming none. Other temperatures are unchecked, and many such glasses soften or crystallise below 600 K.", "at_300_k_w_per_m_k": 0.11, "along_x_y_and_z_at_300_k_w_per_m_k": [0.121, 0.101, 0.11], "by_temperature_w_per_m_k": {"100 K": 0.104, "150 K": 0.107, "200 K": 0.109, "250 K": 0.11, "300 K": 0.11, "400 K": 0.111, "500 K": 0.111, "600 K": 0.111}}, "run_times": ["r²SCAN+rVV10 relaxation, perturbation theory and Allen–Feldman sums in our DFT code (98 atoms): 2,629 s on 16 vCPUs (AMD EPYC)."]}